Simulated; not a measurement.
{"formula": "C19H24N4O3", "space_group": "P1", "property": "band gap", "method": {"name": "HSE06, without phonons or spin–orbit coupling, but for the values that name the coupling", "program": "dft", "known_error": ""}, "notes": ["HSE06's band edges were sought on its k-mesh, at points where the ground state's bands lie at or near their edges, and where its own levels pointed to a narrower gap. So a place that symmetry doesn't fix is usually taken from those bands, and is only rough.", "Coordinates of k are in the reciprocal axes of the conventional cell."], "caution": "The crystal's structure or ground state is in some doubt; see the notes after the results.", "structure": {"cell": {"a": 5.035, "b": 5.53, "c": 15.705, "alpha": 89.55, "beta": 84.02, "gamma": 86.02}, "sites": [["C", "1a", 0, 0, 0], ["C", "1a", 0.0267, 0.1552, 0.626], ["C", "1a", 0.0718, 0.169, 0.9277], ["C", "1a", 0.1766, 0.7459, 0.1122], ["C", "1a", 0.3454, 0.5062, 0.1012], ["C", "1a", 0.2984, 0.1255, 0.8701], ["C", "1a", 0.3401, 0.8642, 0.4043], ["C", "1a", 0.3507, 0.2916, 0.804], ["C", "1a", 0.4811, 0.2647, 0.2229], ["C", "1a", 0.5363, 0.0102, 0.349], ["C", "1a", 0.5849, 0.2471, 0.7394], ["C", "1a", 0.6476, 0.1993, 0.4026], ["C", "1a", 0.6444, 0.4146, 0.6744], ["C", "1a", 0.753, 0.8397, 0.3032], ["C", "1a", 0.8701, 0.3699, 0.6164], ["C", "1a", 0.9068, 0.3778, 0.9178], ["C", "1a", 0.9518, 0.5477, 0.548], ["C", "1a", 0.9527, -0.0013, 0.6924], ["C", "1a", 0.9794, 0.5362, 0.8518], ["H", "1a", 0.0734, 0.8321, 0.7027], ["H", "1a", 0.0978, 0.3143, 0.1923], ["H", "1a", 0.1396, 0.6215, 0.5606], ["H", "1a", 0.2079, 0.1132, 0.5834], ["H", "1a", 0.1694, -0.0203, 0.4322], ["H", "1a", 0.3013, 0.4154, 0.0431], ["H", "1a", 0.2673, 0.7227, 0.3665], ["H", "1a", 0.2338, 0.8422, 0.1673], ["H", "1a", 0.3968, 0.9487, 0.0186], ["H", "1a", 0.4418, 0.778, 0.4558], ["H", "1a", 0.4316, 0.9644, 0.8735], ["H", "1a", 0.5582, 0.5369, 0.0949], ["H", "1a", 0.4869, 0.3277, 0.4299], ["H", "1a", 0.5178, 0.5806, 0.6719], ["H", "1a", 0.6696, 0.733, 0.2556], ["H", "1a", 0.7393, 0.1099, 0.4557], ["H", "1a", 0.7274, 0.4161, 0.961], ["H", "1a", 0.7978, 0.2974, 0.3643], ["H", "1a", 0.8025, 0.6996, 0.5454], ["H", "1a", 0.8305, 0.7132, 0.3498], ["H", "1a", 0.9173, 0.9366, 0.2726], ["H", "1a", 0.8574, 0.7026, 0.8424], ["H", "1a", 0.9866, 0.4615, 0.4851], ["H", "1a", 0.965, 0.7132, 0.1245], ["O", "1a", 0.3692, 0.131, 0.288], ["O", "1a", 0.7194, 0.2999, 0.2102], ["O", "1a", 0.7638, 0.9651, 0.0238], ["N", "1a", 0.1951, 0.4952, 0.7957], ["N", "1a", 0.209, 0.8965, 0.0367], ["N", "1a", 0.2901, 0.3543, 0.1752], ["N", "1a", 0.7367, 0.0414, 0.7481]], "relaxed_in": "r²SCAN+rVV10", "starting_structure": "a measured one from the Crystallography Open Database"}, "values": {"band_gap_eV": 3.96, "gap_type": "indirect", "valence_top_at": "near k = (0.25, 0.5, 0)", "conduction_bottom_at": "zone-boundary point k = (0.5, 0.5, 0)", "least_direct_gap_eV": 4.1, "least_direct_gap_at": "zone-boundary point k = (0.5, 0.5, 0)", "band_gap_with_spin_orbit_eV": 3.97}, "ground_state": {"method": "r²SCAN+rVV10", "program": "dft", "energy_above_hull_meV_per_atom": 147, "band_gap_eV": 3.14, "magnetic_order": "none"}, "notes_on_the_results": {"notes": ["The gap with spin–orbit coupling is HSE06's, plus the 0.01 eV that the coupling adds to the gap in r²SCAN on this structure.", "The remaining notes are on the crystal's structure and ground state.", "The crystal's relaxation moved far from the starting structure."]}, "run_times": {"this_property": ["HSE06 single point with band energies (50 atoms, 12 k-points, bands at 7 k-points): 30 s on 16 vCPUs (AMD EPYC).", "r²SCAN single point, 2 runs (50 atoms): 10 s (24 k-points) and 25 s (100 k-points) on 16 vCPUs (AMD EPYC).", "r²SCAN single point with band energies, 2 runs (50 atoms, 24 k-points): 16 s (bands at 30 k-points) and 25 s (bands at 70 k-points) on 16 vCPUs (AMD EPYC).", "r²SCAN+SOC single point with band energies (50 atoms, 24 k-points, with a search for the band edges over many further k-points): 1.7 min on 16 vCPUs (AMD EPYC).", "Together these used 55 vCPU-minutes.", "Of these, the runs added for a study of the band edges with spin–orbit coupling (methods run: r²SCAN, r²SCAN+SOC) used 47 vCPU-minutes.", "A calculation may also rest on runs that weren't added for it."]}}